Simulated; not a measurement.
{"formula": "Na3B3O4(OH)4", "space_group": "Cc", "property": "second-order optical susceptibility", "method": {"name": "r²SCAN perturbation theory to third order, for the electrons at low frequency with the ions held", "program": "The DFT code, with our own scripts for the figures over directions", "known_error": "In our tests on 17 crystals with gaps over 1.5 eV in r²SCAN, a main entry was typically 15% from the one measured with infrared light and at worst 3 times it, in NaNO₂, and small entries were far rougher."}, "notes": ["The response has local fields but no excitons, and keeps r²SCAN's own gap, which is about 5.5 eV on its k-mesh, though a mesh can miss the band edges.", "d is half of χ⁽²⁾, in Voigt's notation with x along a, y along b and z normal to both. Symmetry, and Kleinman's at low frequency, gives the entries that aren't listed, and all change sign in the inverted crystal.", "A powder's d is Kurtz and Perry's root mean square over orientations, which ignores phase matching. The largest d is a size, without its sign.", "Miller's ratio is the powder's d over the cube of the mean linear susceptibility.", "The groups that contain hydrogen are held in one orientation here. In a real crystal such groups often turn or are disordered, which can average their share of the effect away.", "The remaining notes are on the crystal's structure and ground state.", "The gap in r²SCAN is typically 20 to 30% too narrow, by our tests."], "structure": {"cell": {"a": 12.804, "b": 7.696, "c": 6.932, "beta": 98.44}, "sites": [["Na", "4a", 0, 0.0122, 0], ["Na", "4a", 0.09, 0.4079, 0.4232], ["Na", "4a", 0.3447, 0.0905, 0.5342], ["H", "4a", 0.0459, 0.2728, 0.8571], ["H", "4a", 0.1473, 0.0405, 0.3159], ["H", "4a", 0.206, 0.2256, 0.8372], ["H", "4a", 0.3812, 0.2492, 0.8915], ["B", "4a", 0.1977, 0.2181, 0.1355], ["B", "4a", 0.2868, 0.4874, 0.6909], ["B", "4a", 0.3973, 0.2387, 0.1906], ["O", "4a", 0.1187, 0.1465, 0.2502], ["O", "4a", 0.1616, 0.1682, 0.9273], ["O", "4a", 0.1956, 0.4109, 0.1528], ["O", "4a", 0.2811, 0.3139, 0.7], ["O", "4a", 0.3003, 0.1469, 0.2062], ["O", "4a", 0.3846, 0.4294, 0.2186], ["O", "4a", 0.4352, 0.2119, 1.0004], ["O", "4a", 0.4769, 0.1684, 0.3455]], "relaxed_in": "r²SCAN", "starting_structure": "a measured one from the Crystallography Open Database"}, "values": {"powder_d_pm_per_V": 0.34, "largest_d_with_pump_and_harmonic_polarised_alike_pm_per_V": 0.59, "light_polarised_for_that_d": "at θ = 64° from z and φ = 0° from x", "d_pm_per_V": {"d11": 0.41, "d32": 0.29, "d33": -0.26, "d31": 0.21, "d13": 0.18, "d12": 0.04}, "refractive_indices_for_light_polarised": {"at θ = 21° from z and φ = 180° from x": 1.493, "along b": 1.529, "at θ = 69° from z and φ = 0° from x": 1.53}, "miller_ratio_pm_per_V": 0.153}, "ground_state": {"method": "r²SCAN", "program": "dft", "energy_above_hull_meV_per_atom": 1, "magnetic_order": "none"}, "run_times": {"this_property": ["r²SCAN DFPT Raman tensors and χ⁽²⁾ with their ground state (36 atoms, 3×3×3 k-mesh, further k-points of its own for the field's response): 1.9 min on 16 vCPUs (Intel Xeon)."]}}